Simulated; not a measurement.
{"formula": "AgCu7F12", "space_group": "R-3", "property": "Bader charges", "method": {"name": "r²SCAN+U (U = 3 eV on Cu), with Bader's analysis of the density", "program": "our DFT code", "known_error": "In our tests on over 100 crystals, our DFT code's and VASP's mean charges of an element differed by 0.01 e in the median, and by about 0.3 e at most, in perchlorates, where our DFT code's match a calculation with all the electrons."}, "notes": ["Sites are numbered by element in the order of the structure's list, and are given only where an element's atoms differ by 0.05 e or more.", "A Bader charge is not an oxidation state: in a salt it's usually smaller, and in an alloy it also counts how the atoms share the space.", "Our own script averages the atoms' charges, and gives any maximum of the density on a bond between two like atoms of a non-metal or metalloid to those atoms.", "Electrons between the atoms, as in an electride, count as an atom's unless the density has a maximum there.", "The remaining notes are on the crystal's structure and ground state.", "r²SCAN+U can choose the wrong magnetic order, or give one to a crystal that really has none.", "With a U, an order of the d orbitals can distort a crystal far more than it really does."], "caution": "The crystal's structure or ground state is in some doubt; see the notes after the results.", "values": {"mean_charges_e": {"Ag": 0.8, "Cu": 1.17, "F": -0.75}, "charges_of_unlike_sites_e": {"Cu1": 0.87, "Cu2": 1.31, "Cu3": 1.13}, "mean_basin_volumes_Å3": {"Ag": 18.2, "Cu": 10.5, "F": 11.8}}, "structure": {"cell": {"a": 11.089, "c": 6.565}, "sites": [["Ag", "3a", 0, 0, 0], ["Cu", "3b", 0, 0, 0.5], ["Cu", "9d", 0.5, 0, 0.5], ["Cu", "9e", 0.5, 0, 0], ["F", "18f", 0.0265, 0.1941, 0.6499], ["F", "18f", 0.0298, 0.2357, 0.1122]], "relaxed_in": "r²SCAN+U (U = 3 eV on Cu)", "starting_structure": "a calculated one from the Alexandria database"}, "ground_state": {"method": "r²SCAN+U", "program": "our DFT code", "energy_above_hull_meV_per_atom": 95, "magnetic_order": "ferromagnetic"}, "notes_on_the_results": {"notes": ["The remaining notes are on the crystal's structure and ground state.", "The crystal's relaxation began in space group Im-3 with 20 atoms in the primitive cell, and didn't keep that symmetry.", "The lowest calculated mixture of competing phases rests on the fitted energy of Cu, with which that metal's compounds are usually off by 0.1 eV for each of its atoms, and seldom by over 0.3. Alloys and other metal-rich compounds of Cu are left out in r²SCAN+U, and one of them might lower the mixture.", "The ground state's Fermi level lies about 0.3 eV above a gap of about 0.5 eV, with 2 electrons between them for every 20 atoms.", "The crystal comes out as a metal with its U, which suits insulators: a U favours moments, and an order of charges or orbitals that would open a gap can be missed."]}, "run_times": {"this_property": ["Our DFT code, r²SCAN+U single point with Bader charges (20 atoms, 448 k-points, spin-polarised): 5.8 min on 16 vCPUs (AMD EPYC)."]}}